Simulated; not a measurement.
{"formula": "BaSr2F6", "space_group": "I4/mmm", "property": "lattice thermal conductivity", "of": {"temperature_K": 300}, "method": {"name": "the phonons' Boltzmann equation with three-phonon, four-phonon and isotope scattering, and wave-like tunnelling between branches, on forces from r²SCAN", "program": "The DFT code, phono3py 4.13 and FourPhonon 1.3, with our own scripts for the force constants", "known_error": "In our test of r²SCAN near 300 K on 44 crystals that are bonded in three dimensions, it lay typically 13% above single crystals' measured values and 50% above polycrystals', and one in ten was off by a factor of 2."}, "notes": ["Ba and Sr are ordered here on sites with like surroundings, over which a real sample may mix them at random. The conductivity is the ordered model's. Scattering by disorder is left out, so the disordered alloy's may be several times lower, above all where it mixes unlike masses.", "The conductivity is a mean over directions, for the perfect lattice as it is at 0 K, whether or not that survives to this temperature.", "The force constants were fitted to the forces in 86 randomly displaced supercells, with Born charges found by perturbation theory with r²SCAN.", "The strongest bonds set the cubic forces' share, which says little of a loosely held atom.", "The carriers' medians are weighted by the heat that each mode carries, and that of the free path needn't be the product of the other two. These medians follow whichever modes still carry the heat, so more scattering can raise them.", "Branches are counted from the lowest at each wavevector.", "The phonons' mesh has 1,014 wavevectors, and a listed mode's share of the heat is that of all its equivalent wavevectors together. The modes nearest Γ also stand for the longer waves that the mesh misses, so their shares, and those of the lowest frequencies, depend on the mesh.", "Tunnelling between branches is in the conductivity, and is left out of the shares of the heat and of the medians.", "An element's sites are numbered in the order in which the structure lists them.", "Wavevectors q are in the reciprocal axes of the conventional cell.", "The remaining notes are on the crystal's structure and ground state.", "The gap of a halide in r²SCAN is typically 25 to 35% too narrow, by our tests."], "structure": {"cell": {"a": 4.177, "c": 17.895}, "sites": [["Ba", "2a", 0, 0, 0], ["Sr", "4e", 0, 0, 0.3295], ["F", "4d", 0, 0.5, 0.25], ["F", "8g", 0, 0.5, 0.0904]], "relaxed_in": "r²SCAN", "starting_structure": "a calculated one from the Alexandria database"}, "values": {"conductivity_W_per_m_K": 5.6, "conductivity_by_axis_W_per_m_K": {"a": 6.4, "b": 6.4, "c": 4.1}, "isotopically_pure_conductivity_W_per_m_K": 5.6, "conductivity_in_100_nm_grains_W_per_m_K": 3.8, "conductivity_by_axis_within_one_100_nm_grain_W_per_m_K": {"a": 4.5, "b": 4.5, "c": 2.6}, "frequency_below_which_heat_is_carried_in_100_nm_grains_cm-1": {"50%": 78, "90%": 218}, "percent_of_heat_by_the_lowest_three_branches_in_100_nm_grains": 55, "lattice_thermal_diffusivity_mm2_per_s": 2.6, "isochoric_heat_capacity_MJ_per_m3_K": 2.19, "heat_carriers": {"median_free_path_nm": 29, "median_speed_km_per_s": 2.5, "median_lifetime_ps": 11, "percent_of_heat_capacity_that_carries_half_the_heat": 1.2}, "frequency_below_which_heat_is_carried_cm-1": {"50%": 57, "90%": 202}, "percent_of_heat_by_frequency_cm-1": {"0 to 25": 15, "25 to 50": 29, "50 to 75": 19, "75 to 100": 12, "100 to 125": 6, "125 to 150": 5, "150 to 175": 2, "175 to 200": 2, "200 to 225": 5, "225 to 250": 3, "over 250": 2}, "percent_of_heat_by_branch": {"1": 18, "2": 27, "3": 23, "4": 5, "5": 6, "6": 4, "7 to 27": 17}, "modes_that_carry_the_most_heat": [{"branch": 2, "at": "q = (1/13, 0, 0)", "equivalent_wavevectors": 4, "frequency_cm-1": 17, "speed_km_per_s": 2.7, "lifetime_ps": 220, "percent_of_heat": 5.8}, {"branch": 3, "at": "q = (1/13, 0, 0)", "equivalent_wavevectors": 4, "frequency_cm-1": 30, "speed_km_per_s": 4.8, "lifetime_ps": 46, "percent_of_heat": 3.8}, {"branch": 2, "at": "q = (1/13, 0, 1/3)", "equivalent_wavevectors": 8, "frequency_cm-1": 23, "speed_km_per_s": 2.6, "lifetime_ps": 77, "percent_of_heat": 3.2}, {"branch": 3, "at": "q = (0, 0, 1/3)", "equivalent_wavevectors": 2, "frequency_cm-1": 31, "speed_km_per_s": 5.0, "lifetime_ps": 66, "percent_of_heat": 3.0}, {"branch": 3, "at": "q = (1/13, 1/13, 0)", "equivalent_wavevectors": 4, "frequency_cm-1": 42, "speed_km_per_s": 4.7, "lifetime_ps": 42, "percent_of_heat": 2.9}, {"branch": 3, "at": "q = (1/13, 0, 1/3)", "equivalent_wavevectors": 8, "frequency_cm-1": 42, "speed_km_per_s": 4.8, "lifetime_ps": 20, "percent_of_heat": 2.8}, {"branch": 1, "at": "q = (1/13, 0, 1/3)", "equivalent_wavevectors": 8, "frequency_cm-1": 22, "speed_km_per_s": 2.5, "lifetime_ps": 60, "percent_of_heat": 2.4}, {"branch": 2, "at": "q = (1/13, 1/13, 1/3)", "equivalent_wavevectors": 8, "frequency_cm-1": 28, "speed_km_per_s": 2.6, "lifetime_ps": 62, "percent_of_heat": 2.3}], "heat_capacity_weighted_anharmonic_linewidth_percent_of_frequency": 2.7, "cubic_forces_at_classical_thermal_displacements_percent_of_harmonic": 21, "four_phonon_percent_of_heat_carrying_phonons_scattering": 9, "tunnelling_percent_of_conductivity": 5}, "ground_state": {"method": "r²SCAN", "program": "dft", "energy_above_hull_meV_per_atom": 14, "magnetic_order": "none"}, "notes_on_the_results": {"notes": ["The conductivity would be 10% higher without four-phonon scattering, and 1% lower in the relaxation-time approximation.", "Our own correction for the longest sound waves, which phono3py's mesh samples poorly, gives 12% of the conductivity.", "The grains' walls are taken to scatter every phonon. The conductivity in grains includes 0.30 W/(m K) of tunnelling, which was calculated again with the walls' scattering added to the modes' widths. The values by axis within one grain include tunnelling.", "Tunnelling isn't calculated again for the mean values without four-phonon scattering and with one isotope of each element, but is held at 0.30 W/(m K).", "By the fitted force constants, the lowest optical mode at Γ is 84 cm⁻¹, moving the atoms mostly perpendicular to c, with 52% of its kinetic energy on Ba, 31% on Sr and 16% on F (12% on F1); and the lowest mode of the waves that double the cell, at the zone-boundary point q = (0, 0, 1), is 43 cm⁻¹, moving the atoms mostly perpendicular to c, with 64% of its kinetic energy on Ba, 22% on F (21% on F2) and 15% on Sr. A mode can be low because its atoms are heavy, so these shares needn't show which atom is held most loosely.", "A separate calculation of its harmonic spectrum, by frozen waves, found no imaginary mode at its own wavevectors."]}, "run_times": {"this_property": ["Drawing of randomly displaced supercells: 1 s on 4 vCPUs (AMD EPYC).", "r²SCAN single point, 66 runs: from 8 s (27 atoms, 6 k-points) to 25 s (36 atoms, 12 k-points) on 4 vCPUs (AMD EPYC), summing to 19 min.", "r²SCAN single point, 24 runs (45 atoms): from 6 s to 13 s (both of those: 2×2×2 k-mesh) on 16 vCPUs (AMD EPYC), summing to 3.7 min.", "r²SCAN DFPT permittivity and Born charges with their ground state (9 atoms, 64 k-points, further k-points of its own for the field's response): 15 s on 4 vCPUs (AMD EPYC).", "phono3py and FourPhonon, phonon Boltzmann transport with three-phonon scattering and randomly sampled four-phonon processes, after a fit of force constants to given forces (9 atoms, 1,014 three-phonon q-points): 3.0 min on 16 vCPUs (AMD EPYC).", "Together these used 3.0 vCPU-hours."]}}